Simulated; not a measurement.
{"formula": "LaMn4As12", "space_group": "Im-3", "property": "electric field gradients and quadrupole couplings", "method": {"name": "r²SCAN", "program": "dft", "known_error": "In our tests on 74 crystals, none a known magnet or with a U, 83 quadrupole couplings lay typically 10% from the measured ones, but small ones can be far off, and in four salts with nearly degenerate d orbitals Fe's Mössbauer splittings were mostly 1.6 to 3 times too large."}, "notes": ["The gradients are for atoms at rest. Vzz is the tensor's principal value of largest size. A coupling is the size of eQVzz/h, for the isotope's tabulated quadrupole moment Q (Stone, IAEA, INDC(NDS)-0833, 2021).", "The remaining notes are on the crystal's structure and ground state.", "r²SCAN can give a metal moments that are too large, or that the real one lacks, and can choose the wrong order."], "caution": "Some of these results are doubtful; see the notes after them.", "structure": {"cell": {"a": 8.672}, "sites": [["La", "2a", 0, 0, 0], ["Mn", "8c", 0.25, 0.25, 0.25], ["As", "24g", 0, 0.1431, 0.3447]], "relaxed_in": "r²SCAN", "starting_structure": "a calculated one from the Alexandria database"}, "values": {"sites": {"La": {"Vzz_1e21_V_per_m2": -2.04, "asymmetry": 0.15, "isotope": "139La", "quadrupole_coupling_size_MHz": 10.2, "highest_NQR_line_MHz": 2.17}, "Mn": {"Vzz_1e21_V_per_m2": -1.11, "asymmetry": 0.66, "isotope": "55Mn", "quadrupole_coupling_size_MHz": 8.85, "highest_NQR_line_MHz": 2.48}, "As": {"Vzz_1e21_V_per_m2": -13.9, "asymmetry": 0.61, "Vzz_axis": "along ⟨100⟩", "isotope": "75As", "quadrupole_coupling_size_MHz": 104, "highest_NQR_line_MHz": 55.3}}}, "ground_state": {"method": "r²SCAN", "program": "dft", "energy_above_hull_meV_per_atom": 85, "magnetic_order": "antiferromagnetic"}, "notes_on_the_results": {"notes": ["By Löwdin's projections, As's p orbital along the axis of Vzz holds 1.33 electrons, and the two across it 1.08 each on average. These counts move charge from anions to cations, so they compare only between sites with like neighbours, and to about 0.03 electron. In our tests such counts followed large changes of a gradient, but not always those of about 10%.", "At La and Mn, a coarser mesh of k-points may change the gradient by up to a quarter, or by 0.04 × 10²¹ V/m² where it is small.", "The gradients are those of the magnetic state, whose order, uneven filling of the orbitals or slight distortion can give a site a gradient or an asymmetry that the structure's symmetry forbids. Where it makes a site's atoms differ, the largest is given. Vzz runs from −13.9 to −12.6 at As. An NQR line leaves out the hyperfine field of that order, which would split it.", "The remaining notes are on the crystal's structure and ground state.", "In its magnetic order, a distortion strains the crystal by up to 0.6% and shifts atoms by up to 0.02 Å, which is averaged out in the structure that is given."]}, "run_times": {"this_property": ["r²SCAN single point with electric field gradients, 2 runs (34 atoms, spin-polarised): 79 s (96 k-points) and 2.0 min (150 k-points) on 16 vCPUs (Intel Xeon).", "r²SCAN single point (34 atoms, 128 k-points, spin-polarised): 2.5 min on 16 vCPUs (Intel Xeon).", "Together these used 93 vCPU-minutes."]}}